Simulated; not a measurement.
{"formula": "AcCuGa6", "space_group": "P4/mmm", "property": "optical response and colour of a metal", "method": {"name": "r²SCAN", "program": "dft", "known_error": "In our tests on 21 metals, its reflectance near 633 nm missed the measured one by 4 percentage points in the median, but by 19 to 28 in copper, TiN and AuAl₂, and in an earlier test by 38 in VN."}, "notes": ["The spectrum is that of independent particles, without local fields or spin–orbit coupling. The free electrons' damping isn't calculated, but taken as 0.1 eV. The transitions between bands are smeared by 0.1 eV, and their lifetimes, which would smooth peaks and dips, are left out.", "A reflectance is a flat surface's at normal incidence, and the colour is that of its mirror reflection in daylight. They and ε are means over polarisations. The film is free-standing and has that mean ε, and the sunlight is AM1.5G. The sphere is far smaller than the wavelength, and a value for a range is a mean over photon energy. The dip is the lowest clear local minimum from 390 to 750 nm, and its place is only rough.", "The lowest plasmon is taken as the first energy at which ε₁ rises through zero with an ε₂ under 2, or under 5 if that zero is sharp. The strongest peak of energy loss can lie far higher. Over 8 eV ε₁ often grazes zero, so the plasmon can be many eV wide, and another zero could have counted. Its energy hasn't been tested against measurement."], "values": {"unscreened_plasma_energy_of_free_electrons_eV": 4.84, "least_unscreened_plasma_energy_over_polarisations_eV": 3.69, "polarisation_of_plasmon_and_onset": "across c", "lowest_plasmon_eV": 13.69, "interband_onset_eV": null, "reflectance_percent": {"450 nm": 62, "550 nm": 59, "633 nm": 58, "650 nm": 59}, "permittivity_at_633_nm": {"ε1": -0.37, "ε2": 24}, "dip_in_reflectance": {"wavelength_nm": 620, "reflectance_percent": 58}, "interband_ε2": {"0.5 eV": 130, "0.75 eV": 58, "1 eV": 37, "1.25 eV": 30, "1.5 eV": 25, "2 eV": 24, "3 eV": 22, "5 eV": 6.0}, "plasmonic_quality_−ε1/ε2_at_633_nm": 0.02, "colour_CIELAB": {"L*": 82, "a*": 0, "b*": -3, "C*": 3}, "sunlight_absorbed_by_an_opaque_piece_percent": 34, "daylight_through_a_10_nm_film_percent": 16, "width_of_hyperbolic_range_eV": 0.0, "absorption_of_a_small_sphere_in_water_um2_per_um3": {"400 to 700 nm": 9.9, "700 to 1350 nm": 4.0}, "mean_interband_ε2_from_800_to_2500_nm": 49}, "structure": {"cell": {"a": 4.465, "c": 7.71}, "sites": [["Ac", "1a", 0, 0, 0], ["Cu", "1b", 0, 0, 0.5], ["Ga", "2h", 0.5, 0.5, 0.1616], ["Ga", "4i", 0, 0.5, 0.335]], "relaxed_in": "r²SCAN", "starting_structure": "a calculated one from the Alexandria database"}, "ground_state": {"method": "r²SCAN", "program": "dft", "energy_above_hull_meV_per_atom": 0, "magnetic_order": "none"}, "notes_on_the_results": {"notes": ["The free electrons' plasma energy is 4.84 eV (5.3 across c and 3.7 along c). The plasmon is given for light polarised across c, where the crystal conducts best. With the transitions between bands, the lowest plasmon lies at 13.69 eV, where that polarisation's ε₁ rises through zero and ε₂, with the free electrons' part, is 0.35.", "For light polarised across c, the ε₂ of the transitions between bands is already over 1 at 0.3 eV, the lowest energy that is looked at, so no onset is given. A clear window, in which it stays under 1 just above the plasmon, is looked for only where the plasmon lies under 5 eV.", "At 633 nm, by axis, ε is −5.4 + 24i across c and 9.7 + 24i along c. Depending on the polarisation, it reflects 61% across c and 52% along c, a contrast of 8 points by the unrounded values.", "The absorption of a small sphere of it in water has no strong, clear peak between 0.5 and 5 eV, but rises to 65 μm² per μm³ by 5 eV. The sphere's plasmon needs ε₁ near −3.5 and a small ε₂.", "From 0.79 eV to 2.79 eV, ε₁ is negative for one polarisation and positive for another. But to count as hyperbolic it has to be larger in size than ε₂ in both, and no such range is 0.05 eV wide. Within that stretch it comes nearest at 1.56 eV, where ε is −15 + 26i across c and 11 + 23i along c."]}, "run_times": {"this_property": ["r²SCAN single point with independent-particle optics (8 atoms, 384 k-points, 57 empty bands, k·p interpolation between the k-points): 34 min on 4 vCPUs (Intel Xeon)."]}}